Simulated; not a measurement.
{"formula": "Li5Co2MnO8", "space_group": "P1", "property": "band gap", "method": {"name": "HSE06, without phonons or spin–orbit coupling", "program": "dft", "known_error": "In our tests on 44 magnetic insulators of 3d metals, HSE06 missed the measured gap, mostly an edge of absorption, by 0.7 eV on average, and was usually too wide."}, "notes": ["Whether the gap is direct is judged in the zone of the magnetic cell, which is twice as large as the crystal's primitive cell and folds its bands.", "Excitations within a partly filled d shell can absorb light far below this gap.", "The remaining notes are on the crystal's structure and ground state.", "r²SCAN+U can choose the wrong magnetic order, or give one to a crystal that really has none."], "values": {"band_gap_eV": 2.77, "gap_type": "direct", "least_direct_gap_eV": 2.77, "sizes_of_the_largest_moments_within_atomic_spheres_μB": {"Mn": 2.58, "Co": 0.95}}, "structure": {"cell": {"a": 4.876, "b": 4.956, "c": 5.63, "alpha": 73.25, "beta": 89.95, "gamma": 80.88}, "sites": [["Li", "1a", 0, 0, 0], ["Li", "1a", 0.0041, -0.0011, 0.5065], ["Li", "1a", 0.5185, 0.9973, 0.744], ["Li", "1a", 0.5196, 0.9854, 0.2629], ["Li", "1a", 0.7606, 0.4951, 0.625], ["Co", "1a", 0.2601, 0.4943, 0.3794], ["Co", "1a", 0.7601, 0.495, 0.1319], ["Mn", "1a", 0.2605, 0.4956, 0.871], ["O", "1a", 0.1257, 0.2748, 0.183], ["O", "1a", 0.1557, 0.2656, 0.6911], ["O", "1a", 0.3643, 0.7252, 0.5731], ["O", "1a", 0.3949, 0.7147, 0.0731], ["O", "1a", 0.6211, 0.2756, 0.9502], ["O", "1a", 0.6263, 0.2722, 0.4177], ["O", "1a", 0.8958, 0.714, 0.3056], ["O", "1a", 0.8975, 0.7179, 0.8384]], "relaxed_in": "r²SCAN+U (U = 2.3 eV on Co and 1.7 eV on Mn)", "starting_structure": "a calculated one from the Alexandria database"}, "ground_state": {"method": "r²SCAN+U", "program": "dft", "energy_above_hull_meV_per_atom": 10, "band_gap_eV": 1.64, "magnetic_order": "antiferromagnetic"}, "run_times": {"this_property": ["HSE06 single point with band energies (32 atoms, 36 k-points, bands at 6 k-points, spin-polarised): 3.2 min on 16 vCPUs (Intel Xeon)."]}}